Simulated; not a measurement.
{"formula": "PtSbP", "space_group": "P2_13", "property": "Bader charges", "method": {"name": "r²SCAN, with Bader's analysis of the density", "program": "our DFT code", "known_error": "In our tests on over 100 crystals, our DFT code's and VASP's mean charges of an element differed by 0.01 e in the median, and by about 0.3 e at most, in perchlorates, where our DFT code's match a calculation with all the electrons."}, "notes": ["A Bader charge is not an oxidation state: in a salt it's usually smaller, and in an alloy it also counts how the atoms share the space.", "Our own script averages the atoms' charges, and gives any maximum of the density on a bond between two like atoms of a non-metal or metalloid to those atoms.", "The values leave out spin–orbit coupling."], "caution": "The crystal's structure or ground state is in some doubt; see the notes after the results.", "structure": {"cell": {"a": 6.119}, "sites": [["Pt", "4a", 0.0178, 0.0178, 0.0178], ["Sb", "4a", 0.3817, 0.3817, 0.3817], ["P", "4a", 0.6184, 0.6184, 0.6184]], "relaxed_in": "r²SCAN", "starting_structure": "a calculated one from the Alexandria database"}, "values": {"mean_charges_e": {"Pt": -0.55, "Sb": 0.74, "P": -0.19}, "mean_basin_volumes_Å3": {"Pt": 20.0, "Sb": 20.1, "P": 17.2}}, "ground_state": {"method": "r²SCAN", "program": "our DFT code", "energy_above_hull_meV_per_atom": 83, "magnetic_order": "none"}, "notes_on_the_results": {"notes": ["The remaining notes are on the crystal's structure and ground state.", "Without spin–orbit coupling, a narrow gap in r²SCAN of a compound of Sb, Te, Hg or Tl can be too wide as well as too narrow."]}, "run_times": {"this_property": ["Our DFT code, r²SCAN single point with Bader charges (12 atoms, 250 k-points): 41 s on 4 vCPUs (Intel Xeon)."]}}